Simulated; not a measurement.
{"formula": "Cs2S", "space_group": "P6_3/mmc", "property": "electric field gradients and quadrupole couplings", "method": {"name": "r²SCAN+rVV10", "program": "dft", "known_error": "In our tests on 74 crystals, 83 quadrupole couplings of various elements lay typically 10% from the measured ones, and within 25% four times in five, though small ones can be far off."}, "notes": ["The gradients are for atoms at rest. Vzz is the tensor's principal value of largest size. A coupling is the size of eQVzz/h, for the isotope's tabulated quadrupole moment Q (Stone, IAEA, INDC(NDS)-0833, 2021). A site's number counts its element's sites in the structure's order.", "The remaining notes are on the crystal's structure and ground state.", "A real form can lie above another if it is made at high pressure or temperature. DFT can also misrank two forms, as r²SCAN puts rutile above anatase, and hcp Co above bcc.", "The gap in r²SCAN+rVV10 is typically 20 to 30% too narrow, by our tests."], "values": {"sites": {"Cs1": {"Vzz_1e21_V_per_m2": 9.09, "asymmetry": 0.0, "isotope": "133Cs", "quadrupole_coupling_size_MHz": 0.754, "highest_NQR_line_MHz": 0.162}, "Cs2": {"Vzz_1e21_V_per_m2": 1.9, "asymmetry": 0.0, "isotope": "133Cs", "quadrupole_coupling_size_MHz": 0.158, "highest_NQR_line_MHz": 0.034}, "S": {"Vzz_1e21_V_per_m2": 1.13, "asymmetry": 0.0, "Vzz_axis": "along c", "isotope": "33S", "quadrupole_coupling_size_MHz": 1.9, "highest_NQR_line_MHz": 0.952}}}, "structure": {"cell": {"a": 5.787, "c": 7.624}, "sites": [["Cs", "2a", 0, 0, 0], ["Cs", "2c", "1/3", "2/3", 0.25], ["S", "2d", "1/3", "2/3", 0.75]], "relaxed_in": "r²SCAN+rVV10", "starting_structure": "a calculated one from the Materials Project"}, "ground_state": {"method": "r²SCAN+rVV10", "program": "dft", "energy_above_hull_meV_per_atom": 34, "magnetic_order": "none"}, "notes_on_the_results": {"notes": ["By Löwdin's projections, S's p orbital along the axis of Vzz holds 1.60 electrons, and the two across it 1.58 each on average. These counts move charge from anions to cations, so they compare only between sites with like neighbours, and to about 0.03 electron. In our tests an imbalance of under 0.2 electron followed the gradient poorly.", "The remaining notes are on the crystal's structure and ground state.", "The crystal lies 34 meV per atom above another structure of this formula, a measured one (COD 1525329) in space group Pnma."]}, "run_times": {"this_property": ["r²SCAN+rVV10 single point with electric field gradients (6 atoms, 245 k-points): 7 s on 4 vCPUs (AMD EPYC).", "r²SCAN+rVV10 single point (6 atoms, 245 k-points): 8 s on 4 vCPUs (AMD EPYC).", "Together these used 60 vCPU-seconds."]}}